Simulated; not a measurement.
{"formula": "Cs3Rb2NpF9", "space_group": "P-3m1", "property": "relaxed structure and formation energy", "method": {"name": "r²SCAN+U (U = 1 eV on Np)", "program": "dft", "known_error": "On 18 oxides and halides of Np and Pu in our tests, each left out of the fit of its elements' energies, it missed measured formation enthalpies by 0.04 eV per atom on average, but, partly against estimated enthalpies, it put some halides 0.05 to 0.27 too low."}, "notes": ["A learned potential took the relaxation's first steps, and DFT finished it. No distortion of lower symmetry was looked for, except any that an order of spins or orbitals brings, so the crystal may be unstable against one.", "The values with spin–orbit coupling rest on a further run, with no atom moved and the spins started along c. All the others leave it out.", "The hull is built from a list of measured and predicted phases of these elements, in the same method. Most of those were relaxed by a learned potential and then loosely by DFT, which in a few left the potential's cell as it was.", "The energies of the metals with a U, and of O₂, F₂ and Cl₂, each have a shift that is fitted to measured formation enthalpies.", "In our tests on halides, partly against estimated enthalpies, the method favoured trivalent Np too much, by up to 0.25 eV per atom, which bears on the energy above the hull.", "A label such as Cs1 counts that element's sites, in the structure's order.", "The formation energy is relative to bcc Cs, bcc Rb, Np's fitted energy and F₂'s fitted energy.", "Our list of phases has no other structure of this formula, so none was compared.", "The moments on neptunium are the spins alone, without the orbital moment, which opposes the spin and is usually as large or larger. The real moments on neptunium, and their order, may be quite different, or they may vanish.", "Neptunium has no stable isotope, so this crystal is radioactive.", "The formation energy isn't corrected for spin–orbit coupling.", "In our tests on NpO₂ and PuO₂, the gap in r²SCAN+U was 0.9 to 1.4 eV too narrow (against the measured gaps in McCleskey et al., J. Appl. Phys. 113, 013515, 2013).", "With spin–orbit coupling a gap in r²SCAN+U is usually too narrow, so it needn't be nearer the real one than the gap without.", "r²SCAN+U can choose the wrong magnetic order, or give one to a crystal that really has none."], "caution": "Some of these results are doubtful; see the notes after them.", "structure": {"cell": {"a": 7.086, "c": 8.773}, "sites": [["Cs", "1a", 0, 0, 0], ["Cs", "2d", "1/3", "2/3", 0.2292], ["Rb", "2d", "1/3", "2/3", 0.8045], ["Np", "1b", 0, 0, 0.5], ["F", "3e", 0.5, 0, 0], ["F", "6i", 0.1404, 0.8596, 0.6498]], "relaxed_in": "r²SCAN+U (U = 1 eV on Np)", "before_relaxation": {"source": "a calculated one from the Alexandria database", "space_group": "P-3m1", "cell": {"a": 7.223, "c": 8.855}, "sites": [["Cs", "1a", 0, 0, 0], ["Cs", "2d", "1/3", "2/3", 0.2262], ["Rb", "2d", "1/3", "2/3", 0.8021], ["Np", "1b", 0, 0, 0.5], ["F", "3e", 0.5, 0, 0], ["F", "6i", 0.1386, 0.8614, 0.6475]]}}, "values": {"formation_energy_eV_per_atom": -3.27, "energy_above_hull_meV_per_atom": 56, "band_gap_eV": 2.96, "gap_is_direct": true, "least_direct_gap_eV": 2.96, "density_g_per_cm3": 4.26, "volume_Å3_per_atom": 25.43, "magnetic_order": "ferromagnetic", "kind_of_order_is_decided_in_this_method": false, "net_moment_μB_per_formula_unit": 3.0, "band_gap_with_spin_orbit_eV": 2.82, "dimensions_of_bonding": 3, "is_polar": false, "nearest_neighbours_Å": {"Np–F": 2.17, "Rb–F": 2.67, "Cs–F": 2.87}, "neighbours": {"Cs1": "12 F (6 at 3.52 and 6 at 3.54 Å) [CsF₁₂ cuboctahedron]", "Cs2": "9 F (3 at 2.87 and 6 at 3.71 Å) and 1 Rb at 3.73 Å [3 more F at 4.38 Å]", "Rb": "6 F (3 at 2.67 and 3 at 2.73 Å) [RbF₆ octahedron, angles 83 to 97°]", "Np": "6 F at 2.17 Å [NpF₆ octahedron]", "F1": "2 Rb at 2.67 Å and 4 Cs (2 at 2.87 and 2 at 3.54 Å)", "F2": "1 Np at 2.17 Å, 1 Rb at 2.73 Å and 3 Cs (1 at 3.52 and 2 at 3.71 Å)"}, "lowest_mixture_of_other_formulas": [{"formula": "Cs3NpF7", "space_group": "Cm", "share_of_atoms": 0.44, "formation_energy_eV_per_atom": -3.484, "structure_is_from": "Alexandria"}, {"formula": "Rb5NpF9", "space_group": "Cmc2_1", "share_of_atoms": 0.4, "formation_energy_eV_per_atom": -3.337, "structure_is_by_analogy": true}, {"formula": "CsF", "space_group": "Fm-3m", "share_of_atoms": 0.16, "formation_energy_eV_per_atom": -2.867, "structure_is_from": "the Materials Project"}], "energy_above_that_mixture_meV_per_atom": 56}, "notes_on_the_results": {"notes": ["The magnetic order is undecided, since the lowest states are too close to rank with confidence. The spins lie 7.1 Å or more apart and hardly couple, so they would be paramagnetic at all but the lowest temperatures.", "Occupations of the f shells' natural orbitals, out of 1 for each spin, with U = 1 eV on Np: Np, majority 1.00 × 3, 0.12 × 2, 0.11, 0.00 and minority 0.10 × 2, 0.09, 0.03 × 3, 0.00. These 5f orbitals are found without spin–orbit coupling, which would mix them, so the real states are combinations of them.", "The electrons with a U may settle in several states, and this is the lowest that a search found in this cell.", "The band gap is direct, at A. Both edges of the gap belong to the majority spin. The valence bands are as high at M, to within 0.01 eV."]}, "run_times": {"relaxation_and_ground_state": ["The learned potential PET-OMat, first guess at the structure, which DFT may not use (15 atoms): 12 s on 4 vCPUs (AMD EPYC).", "r²SCAN+U single point, 7 runs (15 atoms): from 20 s (18 k-points, spin-polarised, light settings) to 60 s (36 k-points, spin-polarised) on 4 vCPUs (Intel Xeon), summing to 3.5 min.", "r²SCAN+U single point, 6 runs (spin-polarised): from 10 s (30 atoms, 18 k-points, light settings) to 80 s (30 atoms, 72 k-points) on 16 vCPUs, summing to 2.7 min.", "r²SCAN+U search for the lowest filling of the orbitals, 2 runs (15 atoms, 9 k-points, spin-polarised, light settings): 22 s to 1.9 min each on 4 vCPUs (Intel Xeon).", "r²SCAN+U relaxation (15 atoms, 36 k-points, spin-polarised, 7 steps): 55 s on 16 vCPUs (Intel Xeon).", "r²SCAN+U single point with band energies, 2 runs (15 atoms, 144 k-points, spin-polarised): 12 s (bands at 13 k-points) and 40 s (bands at 24 k-points) on 16 vCPUs.", "r²SCAN+U single point with band energies (15 atoms, 18 k-points, bands at 12 k-points, spin-polarised): 50 s on 4 vCPUs (Intel Xeon).", "r²SCAN+U+SOC single point with band energies, 2 runs (15 atoms, 18 k-points): 62 s (bands at 12 k-points) and 3.1 min (with a search for the band edges over many further k-points) on 16 vCPUs (Intel Xeon).", "Together these used 2.7 vCPU-hours."]}}